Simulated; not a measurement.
{"formula": "Pd4Au2Ga", "space_group": "P1", "property": "plasma frequency and Fermi velocity", "method": {"name": "r²SCAN", "program": "The DFT code and BoltzTraP2 26.3.1", "known_error": "In our tests on 28 metals, its plasma frequencies missed the measured ones by 13% in the median and were mostly too high, most of all in the magnets Fe and FeSn, at 1.7 and 2.6 times the measured."}, "notes": ["BoltzTraP2 interpolated the bands from 3826 irreducible k-points. The sums over the Fermi surface are at 300 K, without spin–orbit coupling. The plasma frequency is Drude's, unscreened. All electrons are taken to have one mean free path λ, which isn't calculated. Correlations that make electrons heavier are left out."], "structure": {"cell": {"a": 5.523, "b": 6.599, "c": 7.129, "alpha": 113.48, "beta": 101.48, "gamma": 103.37}, "sites": [["Pd", "1a", 0, 0, 0], ["Pd", "1a", 0.0223, 0.214, 0.7415], ["Pd", "1a", 0.0944, 0.7669, 0.5744], ["Pd", "1a", 0.2, 0.3318, 0.4469], ["Pd", "1a", 0.2982, 0.8779, 0.2739], ["Pd", "1a", 0.5048, 0.0154, 0.9882], ["Pd", "1a", 0.5831, 0.5748, 0.8655], ["Pd", "1a", 0.7042, 0.3346, 0.4703], ["Au", "1a", 0.4071, 0.4373, 0.1544], ["Au", "1a", 0.6036, 0.7739, 0.5909], ["Au", "1a", 0.8051, 0.9017, 0.2959], ["Au", "1a", 0.9033, 0.4393, 0.1336], ["Ga", "1a", 0.1052, 0.6293, 0.851], ["Ga", "1a", 0.4649, 0.1494, 0.6822]], "relaxed_in": "r²SCAN", "starting_structure": "a calculated one from the Alexandria database"}, "values": {"plasma_frequency_eV": 4.33, "rms_fermi_velocity_1e5_m_per_s": 5.83, "resistivity_times_mean_free_path_1e-16_ohm_m2": 16.2, "lowest_plasma_frequency_eV": 3.95, "highest_plasma_frequency_eV": 4.76, "resistivity_times_mean_free_path_along_best_axis_1e-16_ohm_m2": 13.6, "resistivity_times_mean_free_path_along_worst_axis_1e-16_ohm_m2": 18.7}, "ground_state": {"method": "r²SCAN", "program": "dft", "energy_above_hull_meV_per_atom": 44, "magnetic_order": "none"}, "notes_on_the_results": {"notes": ["The plasma frequency is 4.76 eV at 14° from the normal to the bc plane, 4.23 at 14° from the normal to the ac plane and 3.95 at 16° from c, with a root mean square of 4.33. On their own k-mesh, these sums have 0.33 states per eV and atom at the Fermi level.", "The resistivity times λ is 13.6 × 10⁻¹⁶ Ω m² at 13° from the normal to the bc plane, 17.3 at 16° from the normal to the ac plane and 18.7 at 14° from c, with a harmonic mean of 16.2."]}, "run_times": {"this_property": ["r²SCAN single point with band energies, 12 runs (14 atoms, 210 k-points): from 43 s (bands at 320 k-points) to 4.5 min (bands at 766 k-points) on 16 vCPUs, summing to 26 min.", "BoltzTraP2, band interpolation and Boltzmann transport, 3 runs (14 atoms): from 5 s (6 bands, 190 irreducible k-points) to 11 s (7 bands, 1,406 irreducible k-points) on 4 vCPUs (AMD EPYC), summing to 22 s.", "BoltzTraP2, band interpolation and Boltzmann transport (14 atoms, 7 bands, 3,826 irreducible k-points): 33 s on 32 vCPUs (Intel Xeon).", "Together these used 7.3 vCPU-hours."]}}